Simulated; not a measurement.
{"formula": "Sr2BiCuO6", "space_group": "C2/m", "property": "electric field gradients and quadrupole couplings", "method": {"name": "r²SCAN", "program": "dft", "known_error": "In our tests on 74 crystals, 83 quadrupole couplings of various elements lay typically 10% from the measured ones, and within 25% four times in five, though small ones can be far off."}, "notes": ["The gradients are for atoms at rest. Vzz is the tensor's principal value of largest size. A coupling is the size of eQVzz/h, for the isotope's tabulated quadrupole moment Q (Stone, IAEA, INDC(NDS)-0833, 2021, and for Bi arXiv:2503.19488). A site's number counts its element's sites in the structure's order. The gradients are calculated with harder PAW data than usual, which can change the gradients at elements other than Bi by about a tenth.", "Spin–orbit coupling is left out, which can move the gradients at and beside Bi. In our tests it moved some heavy elements' by next to nothing, and Bi's in Bi₂Se₃ by over half.", "The remaining notes are on the crystal's structure and ground state.", "In our tests on oxides and fluorides of Cu or Ag that is beyond divalent, the gap in r²SCAN was typically 45 to 65% narrower than HSE06's, which may itself be too wide."], "values": {"sites": {"Sr": {"Vzz_1e21_V_per_m2": -7.81, "asymmetry": 0.58, "isotope": "87Sr", "quadrupole_coupling_size_MHz": 57.6, "highest_NQR_line_MHz": 9.33}, "Bi": {"Vzz_1e21_V_per_m2": -36.6, "asymmetry": 0.13, "Vzz_axis": "towards a neighbouring O", "isotope": "209Bi", "quadrupole_coupling_size_MHz": 373, "highest_NQR_line_MHz": 62.1}, "Cu": {"Vzz_1e21_V_per_m2": -9.99, "asymmetry": 0.05, "isotope": "63Cu", "quadrupole_coupling_size_MHz": 53.2, "highest_NQR_line_MHz": 26.6}, "O1": {"Vzz_1e21_V_per_m2": 13.1, "asymmetry": 0.1, "isotope": "17O", "quadrupole_coupling_size_MHz": 8.1, "highest_NQR_line_MHz": 2.43}, "O2": {"Vzz_1e21_V_per_m2": 12.8, "asymmetry": 0.77, "isotope": "17O", "quadrupole_coupling_size_MHz": 7.9, "highest_NQR_line_MHz": 2.17}}}, "structure": {"cell": {"a": 11.239, "b": 5.442, "c": 5.128, "beta": 115.25}, "sites": [["Sr", "4i", 0.2577, 0, 0.7921], ["Bi", "2a", 0, 0, 0], ["Cu", "2d", 0, 0.5, 0.5], ["O", "4i", 0.1963, 0, 0.2717], ["O", "8j", 0.0665, 0.2679, 0.7847]], "relaxed_in": "r²SCAN", "starting_structure": "a calculated one from the Alexandria database"}, "ground_state": {"method": "r²SCAN", "program": "dft", "energy_above_hull_meV_per_atom": 60, "magnetic_order": "none"}, "notes_on_the_results": {"notes": ["By Löwdin's projections, Bi's p orbital along the axis of Vzz holds 0.56 electrons, and the two across it 0.57 each on average. These counts move charge from anions to cations, so they compare only between sites with like neighbours, and to about 0.03 electron. In our tests an imbalance of under 0.2 electron followed the gradient poorly."]}, "run_times": {"this_property": ["r²SCAN single point with electric field gradients (10 atoms, 288 k-points, 800 eV cutoff): 42 s on 4 vCPUs (AMD EPYC).", "r²SCAN single point (10 atoms, 288 k-points): 26 s on 4 vCPUs (AMD EPYC).", "Together these used 4.5 vCPU-minutes."]}}